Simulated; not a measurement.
{"formula": "SrAu2O2", "space_group": "I4_1/amd", "property": "spin–orbit splittings at the band edges", "method": {"name": "r²SCAN with spin–orbit coupling", "program": "dft", "known_error": "In our tests on 11 semiconductors with no atom heavier than tellurium, r²SCAN's split-off energies were typically 5% under the measured ones (in Carrier and Wei, arXiv:cond-mat/0403409), while its gaps are usually too narrow, and its spin splittings have had only one test against measurement (Sakano et al., arXiv:1205.3005)."}, "notes": ["The bands, and so the gap, were made self-consistent with spin–orbit coupling, with no atom moved.", "The crystal has an inversion, which with time reversal keeps every level twofold, so no band's spins are split.", "The remaining notes are on the crystal's structure and ground state.", "In our tests on compounds of Rh, Ir, Pd, Pt or Au with oxygen or a halogen, the gap in r²SCAN was typically 30 to 50% narrower than HSE06's, which may itself be too wide.", "With spin–orbit coupling a gap in r²SCAN is usually too narrow, so it needn't be nearer the real one than the gap without."], "caution": "Some of these results are doubtful; see the notes after them.", "structure": {"origin_choice": 2, "cell": {"a": 5.83, "c": 10.311}, "sites": [["Sr", "4a", 0, 0.75, 0.125], ["Au", "8d", 0, 0, 0.5], ["O", "8e", 0, 0.25, 0.1114]], "relaxed_in": "r²SCAN", "starting_structure": "a guess, made by putting other elements into a known structure and scaling its cell"}, "values": {"r²SCAN_gap_without_the_coupling_eV": 1.82, "r²SCAN_gap_with_the_coupling_eV": 1.36, "valence_top_at": "Γ", "conduction_bottom_at": "Γ", "valence_spin_splitting_meV": 0, "valence_spin_splitting_coefficient_α_eV_Å": 0, "conduction_spin_splitting_meV": 0, "conduction_spin_splitting_coefficient_α_eV_Å": 0}, "ground_state": {"method": "r²SCAN", "program": "dft", "energy_above_hull_meV_per_atom": 158, "magnetic_order": "none"}, "notes_on_the_results": {"notes": ["Without the coupling, the valence edge at Γ has three levels within 380 meV. With it, the second pair of levels there lies 118 meV lower than the first, and the third 1.00 eV lower. The closest fit to one threefold level has a split-off energy of 878 meV. That doesn't count as a value, since levels so far apart may be unrelated, and fit by chance.", "Without the coupling, the conduction edge isn't a threefold level that lies clear of the other bands, so it gets no split-off energy."]}, "run_times": {"this_property": ["r²SCAN+SOC single point with band energies (10 atoms, 75 k-points, with a search for the band edges over many further k-points): 10 s on 16 vCPUs (AMD EPYC)."]}}